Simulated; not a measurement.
{"formula": "NaPmSe2", "space_group": "R-3m", "property": "effective masses", "method": {"name": "r²SCAN+rVV10 without spin–orbit coupling or phonons, as the bare bands' conductivity masses, averaged over each edge's carriers at 300 K", "program": "Our DFT code and BoltzTraP2 26.3.1", "known_error": "We have no test with 4f electrons in the core, and in our tests against HSE06 with spin–orbit coupling, r²SCAN's mean masses were 8% off for the electrons of 12 semiconductors and 13% off for the holes of nine, which were mostly too light."}, "notes": ["A carrier's mass is the harmonic mean over directions.", "The distance to the next band is the least at one k-point, among the states within 0.1 eV of the edge.", "Real 4f levels, which are left out, can lie within the gap, and then take the place of a band edge.", "Spin–orbit coupling splits a degenerate valence top, and can make the holes' density-of-states mass lighter.", "Coordinates of k are in the reciprocal axes of the conventional cell.", "The remaining notes are on the crystal's structure and ground state.", "Pm is calculated as trivalent, with its 4f electrons held in the core, so their moment and levels are left out. Its PAW file is pslibrary's, regenerated with an added f projector that was set by agreement with VASP.", "The gap in r²SCAN+rVV10 is usually too narrow, but the 4f levels that are left out, above all Pr's and Tb's, can really lie inside a wide gap, and make the real one narrower still."], "values": {"electron_mass_mₑ": 0.49, "electron_masses_by_direction_mₑ": {"in the ab plane": 0.44, "along c": 0.62}, "electron_density_of_states_mass_mₑ": 1.2, "effective_density_of_conduction_states_at_300_K_per_cm3": 3.5e+19, "conduction_bottom_at": "zone-boundary point k = (0, 0.5, 1)", "distance_to_the_next_conduction_band_eV": 2.42, "hole_mass_mₑ": 1.1, "hole_masses_by_direction_mₑ": {"in the ab plane": 1.3, "along c": 0.82}, "hole_density_of_states_mass_mₑ": 2.8, "effective_density_of_valence_states_at_300_K_per_cm3": 1.2e+20, "valence_top_at": "Γ", "distance_to_the_next_valence_band_eV": 0.0}, "structure": {"cell": {"a": 4.218, "c": 20.627}, "sites": [["Na", "3a", 0, 0, 0], ["Pm", "3b", 0, 0, 0.5], ["Se", "6c", 0, 0, 0.2463]], "relaxed_in": "r²SCAN+rVV10", "starting_structure": "a calculated one from the Alexandria database"}, "ground_state": {"method": "r²SCAN+rVV10", "program": "our DFT code", "energy_above_hull_meV_per_atom": 0, "magnetic_order_without_4f_moments": "none"}, "notes_on_the_results": {"notes": ["Two bands meet at the valence top, to within 5 meV."]}, "run_times": {"this_property": ["Our DFT code, r²SCAN+rVV10 single point with band energies, 7 runs (4 atoms, 108 k-points): from 3 s (bands at 1 k-point) to 11 s (bands at 275 k-points) on 4 vCPUs, summing to 51 s.", "BoltzTraP2, band interpolation and Boltzmann transport (4 atoms, 4 bands, 799 irreducible k-points): 33 s on 4 vCPUs (AMD EPYC).", "Together these used 5.6 vCPU-minutes."]}}